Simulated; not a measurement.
{"formula": "AgCrTiS4", "space_group": "Cm", "property": "electronic permittivity and Born charges", "method": {"name": "HSE06 perturbation theory, with the ions held, on the structure from r²SCAN, in its magnetic order", "program": "dft", "known_error": "In our tests of HSE06 on 15 magnetic insulators, beside four in which it gave no value or didn't finish, the electronic permittivity was typically 6% from the measured one, and no crystal's mean error was much over 10%, except in two compounds of Eu, whose values were 20 and 51% too high."}, "notes": ["The indices and the reflectance, at normal incidence, hold well below the gap and above the vibrations, and the polarisability is by Clausius and Mossotti's relation. A single permittivity is a mean over directions, and the single index and the reflectance follow from the mean electronic permittivity. The principal indices are listed lowest first, and the birefringence is their spread.", "Tensors have x along a and y in the plane of a and b, and a Born tensor is that of the atom at its site's listed position, with a row for each direction of the field. An element's sites are numbered in the structure's order.", "The structure's stability wasn't tested in HSE06.", "The remaining notes are on the crystal's structure and ground state.", "r²SCAN can choose the wrong magnetic order, or give one to a crystal that really has none."], "caution": "Some of these results are doubtful; see the notes after them.", "structure": {"cell": {"a": 14.007, "b": 3.484, "c": 5.982, "beta": 114.79}, "sites": [["Ag", "2a", 0, 0, 0], ["Cr", "2a", 0.2523, 0, 0.2697], ["Ti", "2a", 0.7474, 0, 0.7314], ["S", "2a", 0.1362, 0, 0.48], ["S", "2a", 0.3532, 0, 0.0296], ["S", "2a", 0.6485, 0, -0.0042], ["S", "2a", 0.8617, 0, 0.5324]], "relaxed_in": "r²SCAN", "starting_structure": "a calculated one from the Materials Project"}, "values": {"electronic_permittivity": 10.0, "refractive_index": 3.17, "principal_refractive_indices": [2.794, 3.279, 3.396], "birefringence": 0.602, "reflectance_below_the_gap": 0.27, "electronic_polarisability_Å3_per_formula_unit": 23.7, "electronic_permittivity_tensor": [[8.11, 0, -0.9], [0, 11.5, 0], [-0.9, 0, 10.5]], "born_charges_e": [{"site": "Ag", "mean": 1.42, "tensor": [[1.67, 0, 0.09], [0, 1.42, 0], [0.2, 0, 1.17]]}, {"site": "Cr", "mean": 1.99, "tensor": [[0.64, 0, -0.72], [0, 2.66, 0], [-0.38, 0, 2.66]]}, {"site": "Ti", "mean": 5.69, "tensor": [[3.55, 0, -1.48], [0, 7.81, 0], [-1.64, 0, 5.71]]}, {"site": "S1", "mean": -2.38, "tensor": [[-1.01, 0, 0.26], [0, -3.85, 0], [0.17, 0, -2.28]]}, {"site": "S2", "mean": -2.6, "tensor": [[-1.65, 0, 0.24], [0, -3.7, 0], [0.47, 0, -2.45]]}, {"site": "S3", "mean": -2.23, "tensor": [[-1.85, 0, 0.81], [0, -2.44, 0], [0.72, 0, -2.41]]}, {"site": "S4", "mean": -1.89, "tensor": [[-1.35, 0, 0.79], [0, -1.92, 0], [0.46, 0, -2.39]]}]}, "ground_state": {"method": "r²SCAN", "program": "dft", "energy_above_hull_meV_per_atom": 13, "magnetic_order": "antiferromagnetic"}, "notes_on_the_results": {"notes": ["Those differ slightly, which adds to the error of any difference between the runs, and can by itself fail a check.", "The field's first k-mesh was too coarse, so HSE06's response is from a finer one.", "Where the gap without exact exchange is narrow or closed, as it is here, HSE06's electronic permittivity can be far off.", "The remaining notes are on the crystal's structure and ground state.", "Another structure of this formula, one from the Materials Project in space group I2_12_12_1, lies 9 meV per atom below the crystal.", "Without a U, the gap in r²SCAN of a compound with moments on an open d shell can be several times too narrow."]}, "run_times": {"this_property": ["HSE06 single point (14 atoms, 40 k-points, spin-polarised): 57 s on 16 vCPUs (Intel Xeon).", "HSE06 DFPT permittivity and Born charges with their ground state (14 atoms, 40 k-points, spin-polarised): 7.5 h on 32 vCPUs (Intel Xeon).", "PBEsol+U single point, 12 runs (14 atoms, spin-polarised): from 8 s (36 k-points, light settings) to 33 s (40 k-points) on 4 vCPUs, summing to 3.7 min.", "PBEsol+U single point (14 atoms, 180 k-points, spin-polarised): 12 s on 16 vCPUs (Intel Xeon).", "PBEsol+U search for the lowest filling of the orbitals, 2 runs (14 atoms, 12 k-points, spin-polarised, light settings): 9 to 17 s each on 4 vCPUs.", "PBEsol+U single point with band energies, 2 runs (14 atoms, 180 k-points, spin-polarised): 17 s (bands at 10 k-points) and 36 s (bands at 126 k-points) on 16 vCPUs (Intel Xeon).", "HSE06 DFPT permittivity and Born charges with their ground state (14 atoms, 135 k-points, further k-points of its own for the field's response, spin-polarised): 62 min on 32 vCPUs (Intel Xeon).", "Together these used 273 vCPU-hours."]}}